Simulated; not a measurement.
{"subject": "Segregation of Al in place of Ru to the Σ7 (321)[-111] symmetric tilt boundary of RuAl (CsCl type)", "series": ["Guests in place of Ru at the Σ7 (321)[-111] symmetric tilt boundary of RuAl (CsCl type), in which the guest changes", "Al in place of Ru at the grain boundaries of RuAl (CsCl type), in which the boundary changes"], "method": "Plane-wave PAW r²SCAN, at a cutoff of 450 eV, with no spin–orbit coupling, zero-point energy or entropy. The periodic cell has 180 sites and one guest for every 1.00 nm² of the boundary, 9.4 Å from its images. Its size is fixed, and its second boundary, whose atoms are held, is 12.2 Å away. The learned potential PET-MAD proposed forms at the boundary from 52 starts. r²SCAN relaxed 7 of those forms, mostly the likeliest to be lowest. The perfect crystal, in a cell of 128 sites, was searched likewise. A guest beside a vacancy wasn't tried, and a large one may lie lower there. Relaxations ran to 0.015 eV/Å, looser than the program's default, on 4 k-points with a Gaussian smearing of 0.25 eV. Each energy is a single point on 23 k-points, at a smearing of 0.15 eV, with a search for lower electronic states, extrapolated to no smearing. In those the program solves a few k-points and interpolates to the rest, which isn't its default, and the search's trials take a coarser mesh. The other cells' meshes are about as dense. The other methods are such single points on r²SCAN's lowest structures, scaled to their own volume of RuAl: PBEsol (360 eV, lengths × 0.9975) and RPBE (360 eV, lengths × 1.0131). Neighbours are an element's atoms up to 1.25 times as far as its nearest. A segregation energy is a form's energy less that of the guest's lowest form in the perfect crystal, so a negative one means that the boundary binds it. The perfect crystal's lowest form was also relaxed in r²SCAN in a cell of 432 sites. That changes its lowest energy by -0.13 eV in r²SCAN, and the segregation energies count from there. PBEsol and RPBE take r²SCAN's change. Whether the guest would dissolve or precipitate isn't tested.", "known_errors": "In our tests on 6 cases in conducting compounds, twice the area moved the lowest segregation energy by 0.03 eV on average (3% of the mean size, and at most 0.05 eV), and the change in the work of separation by 0.02 eV on average (2% of the mean size, and at most 0.03 eV). Harder searches on other potentials found a form over 0.05 eV lower, in the bulk or at the boundary, in 1 of 20 random cases, and on the faces in 1 of 20. The wider cells were of NiAl, RuAl and TiN, the searches were in those, ZrN and TaN, and neither had a silicide or an antisite. ", "lab_check": "Too few measurements could be compared to pass or fail our segregation energies in conducting compounds. Against the only one, a loosely measured free energy in NiAl, r²SCAN bound the guest too strongly, by 438% of the measured size.", "clean_boundary": {"method": "r²SCAN", "crystal": "CsCl type", "sigma": 7, "disorientation_deg": 38.21, "energy_J_m2": 1.542, "excess_volume_A": 0.24, "work_of_separation_J_m2": 3.82, "roomiest_hole_radius_A": 1.94, "roomiest_hole_radius_in_the_bulk_A": 1.67, "repeat_in_coincidence_cells": 1, "found_by": "A search of 764 trials on interatomic potentials, ranked by the learned PET-MAD, varied the grains' slide, the boundary's number of atoms and its repeat, at the crystal's composition. r²SCAN relaxed the lowest candidates, and this is the lowest of those that ended soundly, or the simplest that ties with it."}, "in_the_perfect_crystal": [{"form": "in place of Ru", "r²SCAN": {"site_without_the_guest": {"neighbours": "8 Al at a mean 2.58 Å and 6 Ru at a mean 2.98 Å", "Voronoi_volume_A3": 13.3}, "guest_to_neighbours_A": {"Al": [2.72, 2.72, 2.72, 2.72, 2.72, 2.72, 2.72, 2.72], "Ru": [2.88, 2.88, 2.88, 2.88, 2.88, 2.88]}, "guest_Voronoi_volume_A3": 14.4, "largest_move_of_the_host_A": 0.14, "guest_Bader_charge_e": 0.66}}], "at_the_boundary": [{"form": "in place of Ru, on the plane (the tightest site)", "such_places_per_nm2": 3.0, "r²SCAN": {"site_without_the_guest": {"neighbours": "7 Al at a mean 2.55 Å and 5 Ru at a mean 2.84 Å", "Voronoi_volume_A3": 13.1}, "guest_to_neighbours_A": {"Al": [2.54, 2.55, 2.63, 2.64, 2.67, 2.7, 2.72], "Ru": [2.6, 2.67, 2.78, 2.79, 2.89]}, "guest_Voronoi_volume_A3": 13.5, "largest_move_of_the_host_A": 0.15, "guest_Bader_charge_e": 1.22, "segregation_energy_eV": -0.47}}, {"form": "in place of Ru, 1.4 Å from the plane", "such_places_per_nm2": 3.0, "r²SCAN": {"site_without_the_guest": {"neighbours": "7 Al at a mean 2.57 Å and 6 Ru at a mean 2.92 Å", "Voronoi_volume_A3": 13.4}, "guest_to_neighbours_A": {"Ru": [2.53, 2.65, 2.71, 2.76, 2.87], "Al": [2.57, 2.66, 2.67, 2.75, 2.81, 2.86, 2.98]}, "guest_Voronoi_volume_A3": 14.4, "largest_move_of_the_host_A": 0.51, "guest_Bader_charge_e": 1.44, "segregation_energy_eV": -0.45}}, {"form": "in place of Ru, 1.2 Å from the plane", "such_places_per_nm2": 3.0, "r²SCAN": {"site_without_the_guest": {"neighbours": "7 Al at a mean 2.59 Å and 6 Ru at a mean 2.94 Å", "Voronoi_volume_A3": 13.8}, "guest_to_neighbours_A": {"Ru": [2.53, 2.71, 2.72, 2.81, 2.85], "Al": [2.6, 2.65, 2.68, 2.75, 2.83, 2.86, 2.93]}, "guest_Voronoi_volume_A3": 14.5, "largest_move_of_the_host_A": 0.27, "guest_Bader_charge_e": 1.39, "segregation_energy_eV": -0.38}}, {"form": "in place of Ru, 2.1 Å from the plane", "such_places_per_nm2": 3.0, "r²SCAN": {"site_without_the_guest": {"neighbours": "7 Al at a mean 2.58 Å and 5 Ru at a mean 2.89 Å", "Voronoi_volume_A3": 13.6}, "guest_to_neighbours_A": {"Ru": [2.53, 2.64, 2.66, 2.8, 3.12], "Al": [2.57, 2.62, 2.65, 2.68, 2.73, 2.74, 2.74]}, "guest_Voronoi_volume_A3": 14.0, "largest_move_of_the_host_A": 0.17, "guest_Bader_charge_e": 1.44, "segregation_energy_eV": -0.36}}, {"form": "in place of Ru, 2.2 Å from the plane", "such_places_per_nm2": 3.0, "r²SCAN": {"site_without_the_guest": {"neighbours": "8 Al at a mean 2.60 Å and 6 Ru at a mean 3.00 Å", "Voronoi_volume_A3": 13.4}, "guest_to_neighbours_A": {"Ru": [2.54, 2.63, 2.65, 2.84], "Al": [2.59, 2.61, 2.68, 2.69, 2.72, 2.75, 2.8]}, "guest_Voronoi_volume_A3": 14.2, "largest_move_of_the_host_A": 0.43, "guest_Bader_charge_e": 1.4, "segregation_energy_eV": -0.17}}, {"form": "in place of Ru, 2.9 Å from the plane", "such_places_per_nm2": 3.0, "r²SCAN": {"site_without_the_guest": {"neighbours": "8 Al at a mean 2.60 Å and 6 Ru at a mean 3.03 Å", "Voronoi_volume_A3": 13.5}, "guest_to_neighbours_A": {"Ru": [2.62, 2.66, 2.79, 2.98, 3.02], "Al": [2.63, 2.66, 2.68, 2.7, 2.73, 2.75, 2.78, 3.15]}, "guest_Voronoi_volume_A3": 14.6, "largest_move_of_the_host_A": 0.39, "guest_Bader_charge_e": 1.19, "segregation_energy_eV": 0.04}}, {"form": "in place of Ru, 0.2 Å from the plane (the roomiest site)", "such_places_per_nm2": 3.0, "r²SCAN": {"site_without_the_guest": {"neighbours": "8 Al at a mean 2.74 Å and 7 Ru at a mean 3.22 Å", "Voronoi_volume_A3": 15.6}, "guest_off_that_site_A": 0.33, "guest_to_neighbours_A": {"Ru": [2.67, 2.81, 2.93, 2.95, 3.14], "Al": [2.71, 2.75, 2.76, 2.77, 2.78, 2.86, 2.97]}, "guest_Voronoi_volume_A3": 16.6, "largest_move_of_the_host_A": 0.3, "guest_Bader_charge_e": 0.93, "segregation_energy_eV": 0.1}}], "lowest_form": {"segregation_energy_eV": {"r²SCAN": -0.47, "PBEsol": -0.52, "RPBE": -0.45}, "agreement": "The methods agree on the sign. In r²SCAN, PBEsol and RPBE the boundary binds the guest. They span 0.07 eV, or 13% of the largest."}, "cohesion": {"method": "The cell is parted at the weakest cut that was found for the clean boundary (others may be as weak) by 13 Å of vacuum, with a dipole correction, and relaxed. The change in the work of separation is the guest's energy on the faces less that in its lowest form at the boundary (Rice and Wang's measure), so a positive one strengthens it and a negative one embrittles it. This is ideal brittle parting, with no plasticity, and it matters only as far as the guest gathers there. r²SCAN relaxed 3 of the potential's forms on the faces.", "lab_check": "Too few measurements could be compared to pass or fail our changes to cohesion in conducting compounds. r²SCAN had the right sign for 0 of 2 guests that mechanical tests find to strengthen NiAl's boundaries, or for 2 of 2 with the guest left where the cut finds it. No other compound was checked.", "doubts": ["Some of these results are doubtful; see the notes after them."], "with_the_guest_in_its_lowest_form_on_or_just_under_either_face": {"form": "0.7 Å beyond the outermost plane of a face that ends in Al and Ru, with one Ru site left empty on the other face", "r²SCAN": {"site_without_the_guest": {"neighbours": "5 Al at a mean 2.59 Å and 3 Ru at a mean 2.79 Å"}, "guest_to_neighbours_A": {"Ru": [2.44, 2.45, 2.5], "Al": [2.66, 3.15, 3.25]}, "largest_move_of_the_host_A": 0.3, "guest_Bader_charge_e": 1.35, "change_in_work_function_eV": -0.05, "segregation_energy_eV": -1.52}, "change_in_work_of_separation_eV_per_guest": {"r²SCAN": -1.05, "PBEsol": -1.33, "RPBE": -1.06}, "at_this_coverage": {"r²SCAN": {"J_m2": -0.17, "percent_of_the_clean_work": -4.4}}, "agreement": "The methods agree on the sign. In r²SCAN, PBEsol and RPBE it lowers the work of separation of the boundary. They span 0.28 eV, or 21% of the largest."}, "with_the_guest_left_where_that_cut_finds_it": "the same form", "notes_on_the_results": {"doubts": ["In r²SCAN, on the faces, the cell without the guest is magnetic, which may be an artefact."]}}, "structure": {"about": "The lowest form at the boundary, relaxed in r²SCAN, in Å, from the guest outwards. The boundary is normal to z.", "cell": [[8.611, -6.444, 0.0], [6.889, 6.444, 0.0], [0.0, 0.0, 24.395]], "atoms": "Al 0.00 0.00 0.00; Al -1.03 -0.30 2.31; Al -0.95 -0.46 -2.32; Ru 1.55 -0.31 2.07; Al 0.93 -2.45 -0.23; Al -2.63 0.07 0.00; Ru 1.63 -0.43 -2.07; Al 0.99 2.01 -1.47; Al 0.91 2.11 1.42; Al 2.72 0.08 0.01; Ru -1.56 1.87 -1.34; Ru -1.63 -2.26 -0.07; Ru -1.65 2.00 1.27; Ru 0.06 -2.55 2.76; Ru 0.10 -2.71 -2.83; Ru 0.04 1.41 -3.75; Ru -0.02 1.57 3.71; Ru 0.04 4.08 -0.10; Ru -3.47 -0.48 -2.18; Ru -3.55 -0.32 2.18; Ru 3.47 -2.34 -0.09; Ru 3.47 2.08 1.28; Ru 3.55 1.96 -1.34; Al -2.50 -2.59 2.85; Al -0.85 -4.36 1.36; Al 2.65 -2.59 2.82; Al 0.79 -0.75 4.54; Al -2.46 -2.72 -2.90; Al 4.13 -0.30 2.24; Al 0.86 -0.90 -4.55; Al -2.55 1.40 -3.73; Al 2.55 1.55 3.69; Al 2.61 1.39 -3.73; Al -0.75 3.72 -2.88; Al 2.69 -2.70 -2.86; Al -2.54 4.04 -0.21; Al -2.61 1.57 3.70; Al -0.78 -4.53 -1.41; Al 4.24 -0.46 -2.22; Al -4.22 1.92 -1.42; Al -0.79 3.85 2.84; Al -4.25 -2.33 -0.21; Ru 1.75 -4.40 1.28; Al -4.29 2.06 1.36; Ru -1.79 -0.77 4.56; Ru -1.72 -0.92 -4.60; Ru 1.84 -4.53 -1.36; Ru 1.84 3.75 -2.90; Ru 1.80 3.91 2.81; Ru -5.18 0.03 0.03; Ru 5.24 0.02 0.04; Ru 3.37 -0.77 4.52; Ru -3.34 3.72 -2.84; Ru 3.44 -0.92 -4.54; Ru -3.37 3.89 2.77; Al -0.85 -3.04 5.23; Al 0.83 -4.88 3.70; Al -0.79 -3.20 -5.27; Al -0.89 1.10 6.09; Al -0.83 0.95 -6.13; Al 0.93 3.25 -5.29; Ru 1.71 -3.04 5.24; Al 0.87 3.41 5.24; Al 0.88 -5.05 -3.73; Al -4.31 -0.89 -4.59; Al -4.38 -0.75 4.57; Ru 1.69 1.09 6.08; Ru 1.78 -3.19 -5.27; Ru 1.76 0.93 -6.11; Ru -1.67 3.25 -5.29; Al -6.08 -0.46 -2.25; Ru -1.73 3.41 5.26; Ru -5.13 1.41 -3.74; Ru 5.15 1.55 3.69; Ru 5.20 1.40 -3.73; Ru -5.18 1.56 3.70; Al -6.18 -0.30 2.26; Ru -3.45 -3.05 5.25; Ru -0.06 -1.21 6.92; Ru -3.39 -3.20 -5.29; Ru -3.41 0.95 -6.12; Ru 0.00 -1.37 -6.95; Ru -3.48 1.10 6.09; Ru 6.76 -0.32 2.16; Ru 0.00 5.53 -4.56; Ru 6.86 -0.49 -2.16; Ru -0.07 5.68 4.53; Al 4.31 -3.04 5.23; Al 2.51 -1.21 6.92; Al -4.24 3.26 -5.27; Al 4.27 1.10 6.08; Al -2.66 -1.21 6.94; Al 5.95 -0.76 4.56; Al 2.57 -1.37 -6.97; Al 4.33 0.94 -6.11; Al -2.61 -1.37 -6.99; Al 6.02 -0.90 -4.57; Al -7.68 0.05 0.00; Ru -0.03 -5.35 6.08; Ru 0.06 2.80 -7.68; Ru -0.02 2.96 7.65; Ru 0.03 -5.51 -6.12; Al 0.85 -3.50 7.63; Al 0.93 -3.66 -7.64; Al -2.51 2.79 -7.65; Al 0.82 0.66 8.47; Al 0.89 0.47 -8.50; Al 2.65 2.78 -7.65; Al 2.57 2.94 7.64; Ru -1.74 -3.49 7.64; Al -2.60 2.95 7.64; Al -6.00 0.94 -6.12; Ru -1.66 -3.65 -7.67; Al -6.06 1.10 6.08; Al -0.88 5.07 -6.98; Ru -1.77 0.64 8.47; Ru 5.10 -1.21 6.92; Ru -1.71 0.47 -8.51; Al -0.94 5.23 6.93; Ru 5.17 -1.36 -6.95; Ru -5.23 -1.21 6.93; Ru -5.17 -1.36 -6.96; Ru 3.42 -3.49 7.64; Ru 3.40 0.64 8.47; Ru 3.51 -3.64 -7.67; Ru 3.46 0.47 -8.51; Al -0.99 -1.69 9.32; Al -4.28 0.47 -8.50; Al -4.34 0.66 8.47; Al -0.93 -1.83 -9.37; Ru 1.61 -1.67 9.34; Ru 1.65 -1.86 -9.42; Ru -3.56 -1.67 9.34; Ru -3.52 -1.86 -9.43; Al -0.69 2.33 -9.95; Al -0.82 2.51 9.97; Al 4.18 -1.69 9.32; Al 5.99 0.66 8.47; Al 6.05 0.47 -8.50; Al 4.23 -1.83 -9.37; Al 0.79 4.61 -9.38; Ru 1.86 2.33 -10.06; Al 0.73 4.76 9.33; Ru 1.74 2.52 10.05; Ru -1.80 4.58 -9.42; Ru -1.84 4.77 9.34; Ru 0.02 -3.92 10.05; Ru -3.31 2.33 -10.06; Ru -0.12 0.11 10.85; Ru 0.14 -4.11 -10.05; Ru -3.42 2.52 10.05; Ru -0.02 -0.03 -10.93; Ru -6.88 0.47 -8.51; Ru -6.94 0.64 8.47; Al 2.62 -3.93 9.97; Al 2.49 0.12 10.79; Al 2.76 -4.12 -9.95; Al -2.68 0.12 10.79; Al -2.58 -0.07 -10.84; Al 2.59 -0.07 -10.84; Al 4.48 2.33 -9.95; Al 4.35 2.51 9.97; Ru 5.04 0.11 10.85; Ru -5.29 0.11 10.85; Ru 5.14 -0.03 -10.93; Ru -5.19 -0.03 -10.93; Al 0.83 -2.03 11.95; Al 0.75 1.98 12.19; Ru -1.75 -2.07 12.08; Ru -1.80 2.02 -12.15; Al 0.77 -6.32 10.79; Al -0.85 6.37 -10.84; Ru 3.42 -2.07 12.08; Ru 3.37 2.02 -12.15; Ru -0.03 4.37 12.08; Al -4.34 -2.03 11.95; Al -2.62 4.41 11.95; Al -0.97 -4.47 12.19; Ru 1.65 -4.43 -12.15; Al -4.41 1.98 12.19"}, "run_times": ["relaxations with the learned potential PET-MAD, which propose the guest's sites, 3 runs (128 to 180 atoms): 51 to 357 s each on 16 vCPUs (AMD EPYC).", "r²SCAN relaxation, 13 runs (128 to 180 atoms): 70 to 650 s each on 8 vCPUs (AMD EPYC, Intel Xeon).", "r²SCAN single point, with a search for lower electronic states, in the DFT code, 9 runs (128 to 180 atoms): 162 to 1,361 s each on 16 vCPUs (AMD EPYC).", "r²SCAN single point, with a search for lower electronic states, in the DFT code, 4 runs (128 to 180 atoms): 28 to 51 s each on one H200.", "PBEsol stresses of the perfect crystal, for its lattice, in the DFT code (2 atoms): 5 s on 16 vCPUs (AMD EPYC).", "PBEsol single point, with a search for lower electronic states, in the DFT code, 5 runs (128 to 180 atoms): 17 to 35 s each on one H200.", "RPBE stresses of the perfect crystal, for its lattice, in the DFT code (2 atoms): 5 s on 16 vCPUs (AMD EPYC).", "RPBE single point, with a search for lower electronic states, in the DFT code, 4 runs (128 to 180 atoms): 17 to 74 s each on one H200.", "RPBE single point, with a search for lower electronic states, in the DFT code (128 atoms): 21 s on one H100.", "PBEsol single point, with a search for lower electronic states, in the DFT code (180 atoms): 422 s on 16 vCPUs (AMD EPYC).", "RPBE single point, with a search for lower electronic states, in the DFT code (180 atoms): 453 s on 16 vCPUs (AMD EPYC).", "r²SCAN relaxation, 2 runs (180 atoms): 804 to 1,407 s each on 16 vCPUs (AMD EPYC, Intel Xeon).", "r²SCAN relaxation, 3 runs (180 atoms): 26 to 30 s each on one H200.", "r²SCAN single point, with a search for lower electronic states, in the DFT code, 3 runs (128 to 432 atoms): 33 to 202 s each on one H100.", "r²SCAN relaxation (432 atoms): 12 s on one H100."]}